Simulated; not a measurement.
{"formula": "Ag3ZnAl4", "space_group": "Pmn2_1", "property": "relaxed structure and formation energy", "method": {"name": "r²SCAN", "program": "dft", "known_error": "On alloys and other crystals with few anions or none in our tests, it missed measured formation enthalpies by 0.05 eV per atom and volumes by 1.5% on average. Its competing phases and elements may have used any of our builds. Put on one zero, their energies agreed within 0.13 meV per atom in nine of ten, but about one magnetic run in fifty ended in another state."}, "notes": ["A learned potential took the relaxation's first steps, and DFT finished it. No distortion of lower symmetry was looked for, except any that an order of spins or orbitals brings, so the crystal may be unstable against one.", "The hull is built from a list of measured and predicted phases of these elements, in the same method. Most of those were relaxed by a learned potential and then loosely by DFT, which in a few left the potential's cell as it was.", "In our tests the cohesive energies of 22 transition metals missed by 0.4 eV per atom on average, and a compound carries its elements' errors in proportion.", "The states at the Fermi level are averaged over about 0.1 eV.", "A label such as Ag1 counts that element's sites, in the structure's order.", "The formation energy is relative to fcc Ag, hcp Zn and fcc Al.", "Our list of phases has no other structure of this formula, so none was compared."], "values": {"formation_energy_eV_per_atom": 0.02, "energy_above_hull_meV_per_atom": 56, "cohesive_energy_eV_per_atom": 3.04, "band_gap_eV": 0.0, "states_at_fermi_level_per_eV_per_atom": 0.24, "unenhanced_sommerfeld_coefficient_mJ_per_K2_per_mol_of_atoms": 0.57, "density_g_per_cm3": 6.37, "volume_Å3_per_atom": 16.19, "magnetic_order": "none", "dimensions_of_bonding": 3, "is_polar": true, "nearest_neighbours_Å": {"Al–Al": 2.68, "Ag–Al": 2.71, "Ag–Zn": 2.72}, "neighbours": {"Ag1": "2 Zn at 2.72 and 2.75 Å, 6 Al at 2.77 to 2.91 Å and 4 Ag (2 at 2.91 and 2 at 2.95 Å) [anticuboctahedron]", "Ag2": "7 Al at 2.71 to 2.98 Å, 1 Zn at 2.81 Å and 4 Ag (3 at 2.91 and 1 at 2.95 Å) [anticuboctahedron]", "Zn": "4 Ag (1 at 2.72, 1 at 2.75 and 2 at 2.81 Å) and 8 Al at 2.76 to 3.00 Å [anticuboctahedron]", "Al1": "6 Al at 2.68 to 2.96 Å, 4 Ag (2 at 2.78, 1 at 2.82 and 1 at 2.87 Å) and 2 Zn at 2.83 Å [anticuboctahedron]", "Al2": "4 Al (1 at 2.68, 1 at 2.79 and 2 at 2.85 Å), 2 Zn at 2.76 and 2.89 Å and 6 Ag at 2.82 to 2.98 Å [anticuboctahedron]", "Al3": "5 Ag at 2.71 to 2.81 Å, 2 Zn at 2.84 and 3.00 Å and 5 Al at 2.84 to 2.96 Å [anticuboctahedron]"}, "lowest_mixture_of_other_formulas": [{"formula": "AgAl", "space_group": "Pmmn", "share_of_atoms": 0.625, "formation_energy_eV_per_atom": -0.043, "structure_is_from": "Alexandria"}, {"formula": "AgZn2", "space_group": "Fd-3m", "share_of_atoms": 0.188, "formation_energy_eV_per_atom": -0.048, "structure_is_by_analogy": true}, {"formula": "Al", "share_of_atoms": 0.188}], "energy_above_that_mixture_meV_per_atom": 56}, "structure": {"cell": {"a": 9.501, "b": 5.469, "c": 4.985}, "sites": [["Ag", "2a", 0, 0.1331, 0], ["Ag", "4b", 0.2461, 0.1371, 0.3593], ["Zn", "2a", 0, 0.6303, 0.9943], ["Al", "2a", 0, 0.3845, 0.4943], ["Al", "2a", 0, 0.874, 0.5096], ["Al", "4b", 0.2473, 0.3684, 0.8554]], "relaxed_in": "r²SCAN", "before_relaxation": {"source": "a calculated one from the Alexandria database", "space_group": "Pmn2_1", "cell": {"a": 9.357, "b": 5.469, "c": 5.274}, "sites": [["Ag", "2a", 0, 0.1335, 0], ["Ag", "4b", 0.2426, 0.1344, 0.3646], ["Zn", "2a", 0, 0.6294, 0.9911], ["Al", "2a", 0, 0.3868, 0.4922], ["Al", "2a", 0, 0.8742, 0.5242], ["Al", "4b", 0.2476, 0.3686, 0.8529]]}}, "notes_on_the_results": {"notes": ["No lower state came from starting with parallel spins."]}, "run_times": {"relaxation_and_ground_state": ["The learned potential PET-MAD, first guess at the structure, which DFT may not use (16 atoms): 15 s on 4 vCPUs (Intel Xeon).", "r²SCAN single point, 2 runs (16 atoms): 24 s (36 k-points, spin-polarised) and 36 s (144 k-points, light settings) on 4 vCPUs (Intel Xeon).", "r²SCAN single point, 3 runs (16 atoms): from 7 s to 21 s (both of those: 144 k-points, spin-polarised, light settings) on 16 vCPUs, summing to 47 s.", "r²SCAN relaxation, 2 runs (16 atoms): 11 s (150 k-points, 8 steps) and 54 s (336 k-points, 7 steps) on 16 vCPUs.", "r²SCAN single point with band energies (16 atoms, 180 k-points, bands at 170 k-points): 22 s on 16 vCPUs (Intel Xeon).", "Together these used 41 vCPU-minutes."]}}